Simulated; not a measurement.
{"formula": "CsCeAuSe3", "space_group": "Cmcm", "property": "Mössbauer parameters", "of": {"nucleus": "197Au"}, "method": {"name": "r²SCAN+rVV10", "program": "dft", "known_error": "Those of linear gold(I) were 11 to 38% too small, and those of square-planar gold(III) up to 1.9 mm/s off, most of all where the measured one is near zero."}, "notes": ["Spin–orbit coupling is left out, which can move the gradients at and beside Ce and Au. In our tests it moved some heavy elements' by next to nothing, and Bi's in Bi₂Se₃ by over half.", "The remaining notes are on the crystal's structure and ground state.", "r²SCAN leaves the 4f electron of trivalent Ce at the Fermi level, which can make an insulator a metal. A partly filled 4f shell has several states in r²SCAN, and a calculation can end in one that is up to 0.1 eV per atom above the lowest.", "With spin–orbit coupling a gap in r²SCAN+rVV10 is usually too narrow, so it needn't be nearer the real one than the gap without."], "caution": "The crystal's structure or ground state is in some doubt; see the notes after the results.", "values": {"sites": {"Au": {"isomer_shift_mm_per_s": null, "quadrupole_splitting_mm_per_s": -0.99, "Vzz_1e21_V_per_m2": -9.33, "asymmetry": 0.02, "Vzz_axis": "along c"}}}, "structure": {"cell": {"a": 4.229, "b": 15.69, "c": 10.799}, "sites": [["Cs", "4c", 0, 0.2539, 0.25], ["Ce", "4a", 0, 0, 0], ["Au", "4c", 0, 0.5424, 0.25], ["Se", "4c", 0, 0.9384, 0.25], ["Se", "8f", 0, 0.378, 0.5431]], "relaxed_in": "r²SCAN+rVV10", "starting_structure": "a calculated one, made by putting other elements into a structure from the Materials Project or the Crystallography Open Database and relaxing it with the learned potential PET-OMat"}, "ground_state": {"method": "r²SCAN+rVV10", "program": "dft", "energy_above_hull_meV_per_atom": 0, "magnetic_order": "none"}, "notes_on_the_results": {"notes": ["The parameters are for atoms at rest. Velocities are for the γ ray of 77.3 keV. The splitting has the sign of eQVzz, for the ground level's tabulated quadrupole moment Q of +547 mb (Stone, IAEA, INDC(NDS)-0833, 2021).", "At Au the isomer shift comes out as −0.68 mm/s.", "By Löwdin's projections in the DFT code, Au's d orbitals hold 9.67 electrons, and dxy + dx²−y² − (dxz + dyz)/2 − dz² is +0.07, with z along the axis of Vzz. These counts move charge from anions to cations, so they compare only between sites with like neighbours, and to about 0.03 electron. A positive imbalance makes Vzz more positive, but uneven p orbitals, which aren't counted, often outweigh it.", "The isomer shift is against a source in Pt, from the density at the nucleus by a straight line that is fitted to the measured shifts of 12 sites. It misses those by nearly a fifth of their range, so the shift isn't given as a value.", "The remaining notes are on the crystal's structure and ground state.", "At its size, the gap in r²SCAN+rVV10 is typically 20 to 40% too narrow, by our tests, and can be under half the real one.", "Its Ce comes out tetravalent, with no moment, which is doubtful in a compound without N, O, F or Cl: in our tests Ce was trivalent in all 30 such compounds that had a gap and a measured structure, though most of their formulas ask for that. So the real crystal, if it exists, may have moments on Ce, and then a narrower gap or none, whatever the method's usual error."]}, "run_times": {"this_property": ["r²SCAN+rVV10 single point with electric field gradients (12 atoms, 120 k-points): 33 s on 4 vCPUs (Intel Xeon).", "r²SCAN+rVV10 single point (12 atoms, 120 k-points): 2.2 min on 4 vCPUs (Intel Xeon).", "Together these used 11 vCPU-minutes."]}}